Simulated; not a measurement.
{"formula": "MgO", "space_group": "Fm-3m", "property": "a first look at the mean thermal expansion and, from orthorhombic up, each axis's", "method": {"name": "quasi-harmonic phonons in a learned potential, starting from the crystal as relaxed in r²SCAN", "program": "the learned potential PET-MAD", "settings": {"potential": "PET-MAD"}, "run_in": "PET-MAD", "by_quantity": ["bulk modulus: PET-MAD, Reuss's bound at 300 K, on a structure that the potential relaxed and DFT didn't", "Grüneisen parameter, linear thermal expansion: PET-MAD, quasi-harmonic to first order, on a structure that the potential relaxed and DFT didn't, at 300 K", "heat capacity: PET-MAD, quasi-harmonic to first order, at constant pressure, on a structure that the potential relaxed and DFT didn't, at 300 K", "mean linear thermal expansion: PET-MAD, quasi-harmonic to first order, on a structure that the potential relaxed and DFT didn't"], "in_general": "The potential, not DFT, relaxes the crystal, whose phonons are calculated with it pulled and pushed. Grüneisen's relation gives the expansion, at the volume of 0 K. A potential's phonons can change erratically with strain. Which axis expands most is often wrong. The potential gives the forces and stresses. Our own scripts relax the crystal and take its compliance and force constants by finite differences, phonopy interpolates those, and the scripts sum over the modes.", "caveats": ["This first-order formula was chosen here over the full quasi-harmonic one because it matched measured expansions better, and this crystal may have been among those compared."]}, "structure": {"cell": {"a": 4.204}, "sites": [["Mg", "4a", 0, 0, 0], ["O", "4b", 0.5, 0.5, 0.5]], "relaxed_in": "r²SCAN", "starting_structure": "a measured one from the Crystallography Open Database"}, "values": {"mean_linear_thermal_expansion_at_300_K_by_a_learned_potential_in_10⁻⁶/K": 11.5, "mean_linear_thermal_expansion_from_300_to_1000_K_by_a_learned_potential_in_10⁻⁶/K": 14.0, "mean_Grüneisen_parameter_at_300_K_by_a_learned_potential": 1.63, "thermal_pressure_coefficient_at_300_K_by_a_learned_potential_in_MPa/K": 5.34, "Reuss_bulk_modulus_at_300_K_by_a_learned_potential_in_GPa": "153.0 (and 162.0 at 0 K without vibrations)", "heat_capacity_at_constant_pressure_at_300_K_by_a_learned_potential_in_J/(K·mol_of_atoms)": 18.8, "thermal_expansion_along_a_at_300_K_by_a_learned_potential_in_10⁻⁶/K": 11.5, "thermal_expansion_along_b_at_300_K_by_a_learned_potential_in_10⁻⁶/K": 11.5, "thermal_expansion_along_c_at_300_K_by_a_learned_potential_in_10⁻⁶/K": 11.5}, "notes_on_the_results": {"notes": ["Thermal expansion, quasi-harmonic to first order, in the learned potential PET-MAD, which learned r²SCAN. The potential itself relaxed the crystal, to 9.29 Å³ per atom, and every value here is for that structure, which DFT didn't relax. The phonons are on a dense mesh, with the crystal pulled and pushed a little. It leaves out electrons, spins, defects, melting and other changes of phase, and any anharmonicity beyond the modes' shift with strain.", "At 300 K the mean linear coefficient is 11.5 × 10⁻⁶/K. The mean coefficient is 2.5 at 100 K, 8.4 at 200 K, 12.9 at 400 K, 13.7 at 500 K, 14.4 at 700 K, 14.8 at 1000 K and 15.0 at 1300 K, and averages 14.0 from 300 to 1000 K. The modes and the stiffness are kept as at 0 K, so a real crystal's coefficient usually rises further when hot.", "At 300 K the coefficient is the mean Grüneisen parameter, 1.63, times the heat capacity, 3.27 J/(K cm³), over three times the bulk modulus, 155.5 GPa by Reuss's bound, all at the volume that zero-point motion gives at 0 K. The first two multiply to the thermal pressure coefficient, by which the pressure rises at fixed volume: 5.34 MPa/K.", "The lowest third of the modes, at 271 cm⁻¹ on average and with 84% of their kinetic energy on Mg, have a Grüneisen parameter of 1.52, and add 4.2 × 10⁻⁶/K to the mean coefficient. For the middle third (396 cm⁻¹, 61% on O) those are 1.95 and 4.6, and for the highest (518 cm⁻¹, 74% on O) 1.41 and 2.7.", "Zero-point motion changes the static crystal's volume by +1.26%, and warming to 300 K by a further +0.49%. That takes the bulk modulus from the static crystal's 162.0 GPa to 153.0. The heat capacity at 300 K is 18.5 J/(K·mol of atoms) at constant volume, and 18.8 at constant pressure."]}, "run_times": {"this_calculation": ["The learned potential PET-MAD, relaxation (2 atoms): 15 s on 4 vCPUs (AMD EPYC).", "The learned potential PET-MAD, relaxation, and quasi-harmonic phonons in supercells (2-atom unit cell): 35 s on 4 vCPUs (AMD EPYC).", "Together these used 3.3 vCPU-minutes."]}}